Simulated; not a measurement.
{"formula": "MgGe4V2O12", "space_group": "P1", "property": "orbital make-up of the electronic states", "method": {"name": "r²SCAN+U (U = 1 eV on V), with Löwdin's projections of the states", "program": "our DFT code", "known_error": "In our tests on eleven compounds of Cr to Ni, VASP's U, which acts on other orbitals than our DFT code's, gave the d states 1 to 9 points more of the valence edge, in one made the lowest empty state another band's, and moved the d states' centre up by up to 0.4 eV and the anion's p down by up to 0.6 in the five where those were compared, while another choice of orbitals often changes a share by 10 to 60% of itself."}, "notes": ["Our DFT code projects the states on free atoms' orbitals, made orthogonal by Löwdin's method, and our own script averages over energy, so counts and shares are approximate.", "A shell's centre is the mean energy of the middle 80% of its filled states, over all its element's atoms, and its marks are the means around their 10% and 90% points. Its count includes its share of the bonds, so a formally empty shell has one too.", "What a shell has below the lowest energy that is counted, as in the 2s bands of N, O and F, is left out, so its count can be short.", "Energies are from the valence-band top, and states are counted down to −12 eV, or −17 for Ge 4s. A shell may have gaps between its marks, so its centre is a mean and needn't be a level. Weight in a distant band can pull a mark far out, and the centre too.", "The U lowers the filled states of the shell that it acts on and raises the empty ones, so these figures depend on its size.", "The shares of the highest filled and the lowest empty state are means over any states that are degenerate with them. Those within 0.3 eV can differ, since a flatter band nearby can outweigh that state.", "The rest of the states lies in shells that aren't named, such as most elements' outer s, or in no orbital, as between the atoms. Most metals' empty p shells aren't projected on, so their neighbours' counts and shares take in part of that weight.", "The remaining notes are on the crystal's structure and ground state.", "In our tests on oxides, the gap in r²SCAN with a U missed measured ones by 0.5 eV on average, and was about as often too wide as too narrow.", "r²SCAN+U can choose the wrong magnetic order, or give one to a crystal that really has none.", "With a U, an order of the d orbitals can distort a crystal far more than it really does."], "caution": "The crystal's structure or ground state is in some doubt; see the notes after the results.", "structure": {"cell": {"a": 5.447, "b": 6.728, "c": 6.856, "alpha": 79.92, "beta": 73.41, "gamma": 72.31}, "sites": [["Mg", "1a", 0, 0, 0], ["Ge", "1a", 0.015, 0.5361, 0.8825], ["Ge", "1a", 0.5063, 0.3515, 0.0747], ["Ge", "1a", 0.5114, 0.9056, 0.6636], ["Ge", "1a", 0.9801, 0.1095, 0.4798], ["V", "1a", 0.4961, 0.8162, 0.187], ["V", "1a", 0.9892, 0.6307, 0.3668], ["O", "1a", 0.0114, 0.3475, 0.3502], ["O", "1a", 0.0859, 0.9258, 0.2951], ["O", "1a", 0.1583, 0.0299, 0.6712], ["O", "1a", 0.3501, 0.4173, 0.8725], ["O", "1a", 0.3938, 0.544, 0.2454], ["O", "1a", 0.4079, 0.8481, 0.9273], ["O", "1a", 0.583, 0.084, 0.1442], ["O", "1a", 0.6043, 0.7594, 0.451], ["O", "1a", 0.6507, 0.1177, 0.6049], ["O", "1a", 0.8545, 0.332, 0.9607], ["O", "1a", 0.9045, 0.7121, 0.0718], ["O", "1a", 0.9379, 0.6733, 0.6617]], "relaxed_in": "r²SCAN+U (U = 1 eV on V)", "starting_structure": "a calculated one from the Materials Project"}, "values": {"filled_shells": {"Ge 4s": {"electrons_per_atom": 0.5, "centre_eV": -9.11, "lower_mark_eV": -10.2, "upper_mark_eV": -6.4}, "Ge 4p": {"electrons_per_atom": 1.0, "centre_eV": -5.98, "lower_mark_eV": -7.5, "upper_mark_eV": -3.8}, "V 3d": {"electrons_per_atom": 3.1, "centre_eV": -2.18, "lower_mark_eV": -6.2, "upper_mark_eV": -0.1}, "O 2p": {"electrons_per_atom": 5.1, "centre_eV": -4.3, "lower_mark_eV": -7.4, "upper_mark_eV": -2.5}}, "shares_within_0.3_eV_of_the_valence_band_top_percent": {"V 3d": 77, "O 2p": 18, "Ge 4p": 1, "Ge 4s": 1, "the rest": 2}, "shares_within_0.3_eV_of_the_conduction_band_bottom_percent": {"V 3d": 84, "O 2p": 12, "Ge 4p": 2, "Ge 4s": 1, "the rest": 2}, "shares_of_the_highest_filled_state_percent": {"V 3d": 75, "O 2p": 20, "Ge 4p": 1, "Ge 4s": 1, "the rest": 3}, "shares_of_the_lowest_empty_state_percent": {"V 3d": 84, "O 2p": 10, "Ge 4s": 2, "Ge 4p": 2, "the rest": 2}}, "ground_state": {"method": "r²SCAN+U", "program": "our DFT code", "energy_above_hull_meV_per_atom": 43, "magnetic_order": "antiferromagnetic"}, "notes_on_the_results": {"notes": ["The remaining notes are on the crystal's structure and ground state.", "The crystal's relaxation began in space group C2 with 19 atoms in the primitive cell, and didn't keep that symmetry.", "The electrons with a U may settle in several states, and this is the lowest that a search found in this cell."]}, "run_times": {"this_property": ["Our DFT code, r²SCAN+U single point with density of states (38 atoms, 48 k-points, 432-point k-mesh for the density of states, spin-polarised): 10 min on 16 vCPUs (AMD EPYC)."]}}